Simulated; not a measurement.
{"formula": "TiMn2Pd8", "space_group": "C2/m", "property": "plasma frequency and Fermi velocity", "method": {"name": "r²SCAN", "program": "The DFT code and BoltzTraP2 26.3.1", "known_error": "In our tests on 28 metals, its plasma frequencies missed the measured ones by 13% in the median and were mostly too high, most of all in the magnets Fe and FeSn, at 1.7 and 2.6 times the measured."}, "notes": ["BoltzTraP2 interpolated the bands from 3692 irreducible k-points. The sums over the Fermi surface are at 300 K, without spin–orbit coupling. The plasma frequency is Drude's, unscreened. All electrons are taken to have one mean free path λ, which isn't calculated. Correlations that make electrons heavier are left out.", "These are the figures of the magnetic order that is given, and can change much with that order.", "The remaining notes are on the crystal's structure and ground state.", "r²SCAN can give a metal moments that are too large, or that the real one lacks, and can choose the wrong order."], "structure": {"cell": {"a": 13.926, "b": 3.974, "c": 6.158, "beta": 106.27}, "sites": [["Ti", "2a", 0, 0, 0], ["Mn", "4i", 0.2757, 0, 0.3547], ["Pd", "4i", 0.0942, 0, 0.451], ["Pd", "4i", 0.1792, 0, 0.9166], ["Pd", "4i", 0.3617, 0, 0.8146], ["Pd", "4i", 0.4563, 0, 0.2712]], "relaxed_in": "r²SCAN", "starting_structure": "a calculated one from the Alexandria database"}, "values": {"plasma_frequency_eV": 2.42, "rms_fermi_velocity_1e5_m_per_s": 2.75, "resistivity_times_mean_free_path_1e-16_ohm_m2": 27.2, "lowest_plasma_frequency_eV": 1.92, "highest_plasma_frequency_eV": 2.83, "resistivity_times_mean_free_path_along_best_axis_1e-16_ohm_m2": 21.6, "resistivity_times_mean_free_path_along_worst_axis_1e-16_ohm_m2": 33.7}, "ground_state": {"method": "r²SCAN", "program": "dft", "energy_above_hull_meV_per_atom": 42, "magnetic_order": "antiferromagnetic"}, "notes_on_the_results": {"notes": ["The plasma frequency is 2.83 eV at 16° from a, 2.41 at 16° from the normal to the ab plane and 1.92 along b, with a root mean square of 2.42. On their own k-mesh, these sums have 0.44 states per eV and atom at the Fermi level.", "The resistivity times λ is 21.6 × 10⁻¹⁶ Ω m² at 6° from [10−1], 29.3 at 27° from the normal to the ab plane and 33.7 along b, with a harmonic mean of 27.2."]}, "run_times": {"this_property": ["r²SCAN single point with band energies, 35 runs (22 atoms, 320 k-points, spin-polarised): from 65 s (bands at 69 k-points) to 4.0 min (bands at 231 k-points) on 16 vCPUs, summing to 76 min.", "BoltzTraP2, band interpolation and Boltzmann transport, 4 runs (22 atoms): from 4 s (20 bands, 69 irreducible k-points) to 11 s (22 bands, 1,326 irreducible k-points) on 4 vCPUs (Intel Xeon), summing to 24 s.", "BoltzTraP2, band interpolation and Boltzmann transport (22 atoms, 22 bands, 3,692 irreducible k-points): 38 s on 32 vCPUs (Intel Xeon).", "Together these used 21 vCPU-hours."]}}